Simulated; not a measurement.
{"formula": "AgMn(SO4)2", "space_group": "C2/m", "property": "refractive index and optical absorption", "method": {"name": "r²SCAN+U by independent particles, moved to HSE06's gap, without excitons, local fields, phonons or spin–orbit coupling", "program": "dft", "known_error": "We have no test on magnets, and in our tests on 54 other crystals with direct gaps over 1.2 eV, it missed the refractive index measured below the gap by 3% on average."}, "notes": ["HSE06 can hold up moments and open a false gap in a compound that is really a metal, as many with one d electron or a mixed valence are.", "The onsets share the error of HSE06's gap. In our tests on 44 magnetic insulators of 3d metals, HSE06 missed the measured gap, mostly an edge of absorption, by 0.7 eV on average, and was usually too wide.", "The remaining notes are on the crystal's structure and ground state.", "In our tests on oxides, the gap in r²SCAN with a U missed measured ones by 0.5 eV on average, and was about as often too wide as too narrow.", "r²SCAN+U can choose the wrong magnetic order, or give one to a crystal that really has none."], "caution": "Some of these results are doubtful; see the notes after them.", "values": {"refractive_index_at_long_wavelengths": 2.0, "electronic_permittivity": 4.02, "refractive_index_at_589_nm": 2.95, "refractive_index_at_589_nm_by_polarisation": {"at 12° from b": 1.96, "at 42° from c": 2.85, "at 39° from a": 3.76}, "birefringence_at_long_wavelengths": 0.258, "birefringence_at_589_nm": 1.801, "abbe_number": null, "onset_of_direct_absorption_at_1_per_μm_eV": 1.84, "onset_above_band_gap_eV": 0.05, "onset_of_direct_absorption_at_10_per_μm_eV": 1.94, "direct_absorption_at_589_nm_per_μm": 27, "efficiency_of_an_ideal_solar_cell_0.5_μm_thick_by_direct_absorption_percent": 25.1}, "structure": {"cell": {"a": 7.856, "b": 5.299, "c": 7.243, "beta": 93.5}, "sites": [["Ag", "2a", 0, 0, 0], ["Mn", "2c", 0, 0, 0.5], ["S", "4i", 0.3628, 0, 0.7221], ["O", "4i", 0.2381, 0, 0.5562], ["O", "4i", 0.2833, 0, 0.8966], ["O", "8j", 0.029, 0.2715, 0.2945]], "relaxed_in": "r²SCAN+U (U = 1.7 eV on Mn)", "starting_structure": "a calculated one, made by putting other elements into a structure from the Materials Project or the Crystallography Open Database and relaxing it with the learned potential PET-OMat"}, "ground_state": {"method": "r²SCAN+U", "program": "dft", "energy_above_hull_meV_per_atom": 0, "magnetic_order": "antiferromagnetic"}, "notes_on_the_results": {"notes": ["Every transition is moved up by 1.35 eV, which makes the least direct gap 1.84 eV, as in HSE06. The band gap in HSE06 is 1.80 eV, and without phonons nothing is absorbed between the two.", "The transition across r²SCAN+U's least direct gap is weak: its Kane energy 2|p|²/m is 0.01 eV, as a mean over polarisations. No transition at that point up to 3.0 eV higher has a mean Kane energy of 1 eV.", "The polarisations' onsets lie close together: their spread, from where one reaches 1 per μm to where all do, is 0.05 eV.", "Up to 9 eV, the mean ε₂, smoothed, has peaks of 6.3 at 2.1 eV, 1.5 at 4.0 eV, 1.2 at 5.2 eV and 1.5 at 6.6 eV.", "Light of 589 nm lies above the direct gap, so the index there is the real part of a complex one, which we haven't tested and which can change fast with the wavelength. The mean index doesn't rise from 656 nm to 486, where it is 2.86 and 1.14, so it has no Abbe number.", "Sunlight (AM1.5G) offers 19.7 mA/cm² above the band gap of 1.80 eV, of which a film 500 nm thick on a mirror, with no reflection at its front, absorbs 18.2. With only the radiative loss of a perfect absorber with that gap, a film's efficiency would be 25.1%. That is as uncertain as the absorption near the edge.", "The shift exceeds the gap that it corrects, so the strength of the absorption near the edge is uncertain. Where that absorption is strong, the index is uncertain too, even at long wavelengths. In a magnet one shift for all transitions is crude, and those within an ion's own shell, which colour many such crystals, are missing."]}, "run_times": {"this_property": ["HSE06 single point with band energies (24 atoms, 45 k-points, bands at 10 k-points, spin-polarised): 2.4 min on 16 vCPUs (AMD EPYC).", "r²SCAN+U single point with independent-particle optics, 2 runs (24 atoms, 144 k-points, spin-polarised): 47 s (1 k-point for the optics, 38 empty bands) and 25 min (78 empty bands) on 16 vCPUs (AMD EPYC).", "Together these used 7.6 vCPU-hours."]}}